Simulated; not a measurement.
{"formula": "ScAl2", "space_group": "Fd-3m", "property": "surface energy and work function", "of": {"face": "(1 1 1)", "terminations": ["Sc, with Al at 0.54 Å beneath it as cut", "3 Al, with Sc at 1.64 Å beneath it as cut"]}, "method": {"name": "r²SCAN on a slab", "program": "dft", "known_error": "In our r²SCAN tests, work functions were 0.2 eV too low on average and up to 0.7 (37 faces of 16 crystals), and five elements' mean surface energies within 21% of measurement; compounds' are untested."}, "notes": ["The surface stress is rough: in our test on one face of a metal, it went from 0.8 to 1.9 N/m with the mesh and the thickness.", "The cut breaks 36.4 Sc–Al (3.13 Å), 12.1 Al–Al (2.67 Å) and 4.0 Sc–Sc (3.27 Å) bonds per nm², for the two new faces together.", "The slab's two sides differ, so its energy and stress are their means, and any pair of numbers is in the order of the terminations.", "The slab is bare and stoichiometric. A learned potential (PET-OMat) chose its cut and starting positions, from which r²SCAN relaxed it, with its middle held. A reconstruction may have been missed, and no other thickness was tried."], "caution": "The crystal's structure or ground state is in some doubt; see the notes after the results.", "structure": {"origin_choice": 2, "cell": {"a": 7.556}, "sites": [["Sc", "8a", 0.125, 0.125, 0.125], ["Al", "16d", 0.5, 0.5, 0.5]], "relaxed_in": "r²SCAN", "starting_structure": "a calculated one from the Materials Project", "slab": {"atoms": 24, "thickness_A": 17.5, "surface_cell": {"a": 5.34, "b": 5.34, "gamma": 120.0}}}, "values": {"mean_surface_energy_J_per_m2": 1.43, "work_function_eV": [3.58, 4.37], "mean_tensile_surface_stress_averaged_over_directions_N_per_m": 1.5, "outer_atoms_move_out_from_slab_middle_A": [{"Sc": -0.15}, {"Al": -0.03}]}, "ground_state": {"method": "r²SCAN", "program": "dft", "energy_above_hull_meV_per_atom": 0, "magnetic_order": "none"}, "notes_on_the_results": {"notes": ["The remaining notes are on the crystal's structure and ground state.", "Learned potentials relaxed some other structures of this formula and put them higher, and DFT didn't calculate them, so one may still be lower."]}, "run_times": {"this_property": ["The learned potential PET-OMat, first guess at the structure, which DFT may not use (6 atoms): 7 s on 4 vCPUs (Intel Xeon).", "The learned potential PET-OMat, screening and relaxations of candidate slabs, 3 runs (at most 112 atoms): from 32 s (1 face) to 76 s (7 faces) on 16 vCPUs, summing to 2.5 min.", "r²SCAN relaxation in a fixed cell, 5 runs (cell with vacuum): from 16 s (24 atoms, 49 k-points, 5 steps) to 41 s (30 atoms, 35 k-points, 6 steps) on 16 vCPUs (AMD EPYC), summing to 2.1 min.", "r²SCAN single point, 6 runs: from 19 s (24 atoms, 121 k-points, cell with vacuum) to 53 s (30 atoms, 88 k-points, cell with vacuum) on 16 vCPUs (AMD EPYC), summing to 2.9 min.", "r²SCAN single point, 3 runs (6 atoms): from 27 s (1,815 k-points) to 50 s (2,200 k-points) on 4 vCPUs (AMD EPYC), summing to 1.8 min.", "Together these used 2.2 vCPU-hours.", "These runs were for 5 cuts of its faces together."]}}